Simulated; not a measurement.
{"formula": "NaIF6", "space_group": "R-3", "property": "electric field gradients and quadrupole couplings", "method": {"name": "r²SCAN", "program": "dft", "known_error": "In our tests on 74 crystals, 83 quadrupole couplings of various elements lay typically 10% from the measured ones, and within 25% four times in five, though small ones can be far off."}, "notes": ["The gradients are for atoms at rest. Vzz is the tensor's principal value of largest size. A coupling is the size of eQVzz/h, for the isotope's tabulated quadrupole moment Q (Stone, IAEA, INDC(NDS)-0833, 2021).", "Spin–orbit coupling is left out, which can move the gradients at and beside I. In our tests it moved some heavy elements' by next to nothing, and Bi's in Bi₂Se₃ by over half.", "The remaining notes are on the crystal's structure and ground state.", "The gap of a halide in r²SCAN is typically 25 to 35% too narrow, by our tests.", "With spin–orbit coupling a gap in r²SCAN is usually too narrow, so it needn't be nearer the real one than the gap without."], "structure": {"cell": {"a": 5.365, "c": 15.342}, "sites": [["Na", "3a", 0, 0, 0], ["I", "3b", 0, 0, 0.5], ["F", "18f", 0.0226, 0.3739, 0.2426]], "relaxed_in": "r²SCAN", "starting_structure": "a calculated one, made by putting other elements into a structure from the Materials Project or the Crystallography Open Database and relaxing it with the learned potential PET-OMat"}, "values": {"sites": {"Na": {"Vzz_1e21_V_per_m2": -0.3, "asymmetry": 0.0, "isotope": "23Na", "quadrupole_coupling_size_MHz": 0.762, "highest_NQR_line_MHz": 0.381}, "I": {"Vzz_1e21_V_per_m2": -0.73, "asymmetry": 0.0, "Vzz_axis": "along c", "isotope": "127I", "quadrupole_coupling_size_MHz": 12.2, "highest_NQR_line_MHz": 3.65}, "F": {"Vzz_1e21_V_per_m2": 13.5, "asymmetry": 0.05}}}, "ground_state": {"method": "r²SCAN", "program": "dft", "energy_above_hull_meV_per_atom": 31, "magnetic_order": "none"}, "notes_on_the_results": {"notes": ["By Löwdin's projections, I's p orbital along the axis of Vzz holds 0.74 electrons, and the two across it 0.74 each on average. These counts move charge from anions to cations, so they compare only between sites with like neighbours, and to about 0.03 electron. In our tests an imbalance of under 0.2 electron followed the gradient poorly."]}, "run_times": {"this_property": ["r²SCAN single point with electric field gradients (8 atoms, 7×7×7 k-mesh): 10 s on 4 vCPUs (Intel Xeon).", "r²SCAN single point (8 atoms, 7×7×7 k-mesh): 17 s on 4 vCPUs (Intel Xeon).", "Together these used 1.8 vCPU-minutes."]}}